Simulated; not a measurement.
{"material": "Ca2InN", "space_group": "Cmcm (63)", "method": "Plane-wave PAW DFT in our DFT code, on a perfect, fully ordered crystal, which may really be disordered, or stable only at another pressure or temperature. The main method, r²SCAN, relaxed it at 0 K within its space group, and searched its primitive cell for a lower electronic or magnetic state. Its Fermi surface is in r²SCAN, PBEsol, LAK (the meta-GGA of Lebeda, Aschebrock and Kümmel), HSE06 and r²SCAN with spin–orbit coupling, all from that structure and any moments, with no further search. Spin–orbit coupling is left out unless it's named. The interpolated bands were cut into sheets at a row of energies, for a thermal mean at 295 K, and Chambers's formula was summed over the electrons' semiclassical orbits on them, without magnetic breakdown. Except in any section on phonons, the scattering isn't calculated. Every state is assumed to have either the same mean free path λ or the same relaxation time, whose size then cancels from the weak-field Hall coefficient. The Hall tensors for assumed scattering in r²SCAN, PBEsol, LAK, HSE06 and r²SCAN with spin–orbit coupling, at 295 and 0 K, and any bands' parts of them, come instead from further runs, in which our own code summed the weak-field limit of Chambers's formula over the sheets' triangles, with no orbits. Those sheets were cut at the usual accuracy.", "definitions": "The Hall tensor R is that of E = (R B) × J, and is negative for electrons. Its mean is a third of its trace. The Hall density is 1/|eR|, from that mean, and counts the carriers only for a single round pocket. ρλ is the resistivity times an equal path, and its mean is that of the mean conductivity. The Hall mobility is the size of the mean R over the mean resistivity, so in an anisotropic metal it mixes directions. It's left out where the anisotropy is extreme, or puts it above the mobility for every choice of axes. The ballistic conductance is per area of the named plane. x lies along a, y in the plane of a and b, and z at right angles to both.", "tests": "Our tests, as shares of a Hall tensor's largest component (or of 0.5e-10 m³/C, if that is more), for assumed scattering: in the main method, finer meshes and sheets moved about 4,000 metals' tensors at 0 K by a median 0.3%, about one in 100 by over 10%, and the worst by 56%. Our own sum over the triangles stands in for the orbits where the usual sheets failed, where ρλ differs over tenfold between directions, or where the tensors at 0 and 295 K lie very far apart. In PBEsol, VASP with BoltzTraP2 repeated 131 cells of up to 8 atoms within a median 2.5% for equal paths and 5% for equal times, though a tenth were over about 20% off, and the worst 73%. The finer settings moved the mean transverse magnetoresistance at 100 T nm by a median 0.3% of itself and up to 20%, where it's over 0.001%. HSE06's k-mesh is twice as coarse as the others', and neither it nor the phonons' meshes were tested.", "lab_check": "Our Hall coefficients missed their lab check, which was fixed beforehand for equal paths. In 15 nonmagnetic compounds at room temperature, two of them silicides and none an aluminide, the main method's differed from the measured ones by a median 59%, with one sign wrong, and 5 of 14 elements' signs were wrong too. For equal times the compounds' differed by 57%, with no sign wrong. With the phonons' own scattering they differed by 39%, with no sign wrong, in the 14 that gave a value. Most of the measurements are of films or were read off figures, and three doubtful ones were left out. Other studies of three of our worst misses, which we looked for only afterwards, differ from those used by up to tenfold and lie nearer to ours, so these figures may overstate our errors up to twofold.", "doubts": ["Some of these results are doubtful; see the notes after them."], "with_the_phonons'_scattering": "Its phonons weren't calculated, so its stability is unchecked too.", "Hall_coefficient_at_295_K_for_assumed_scattering_1e-10_m3_C": {"r²SCAN": {"equal_mean_free_paths": {"field along a": 9.28, "field along b": 6.34, "field along c": 13.6, "mean": 9.73}, "equal_relaxation_times": {"field along a": 5.87, "field along b": 4.45, "field along c": 0.268, "mean": 3.53}}, "PBEsol": {"equal_mean_free_paths": {"field along a": 6.92, "field along b": 6.18, "field along c": 12.4, "mean": 8.51}, "equal_relaxation_times": {"field along a": 4.29, "field along b": 4.63, "field along c": 0.158, "mean": 3.02}}, "LAK": {"equal_mean_free_paths": {"field along a": 9.87, "field along b": 7.56, "field along c": 21.2, "mean": 12.9}, "equal_relaxation_times": {"field along a": 5.69, "field along b": 4.86, "field along c": 2.37, "mean": 4.31}}, "HSE06": {"equal_mean_free_paths": {"field along a": 7.92, "field along b": 6.17, "field along c": 38.4, "mean": 17.5}, "equal_relaxation_times": {"field along a": 5.64, "field along b": 5.53, "field along c": 7.66, "mean": 6.28}}, "r²SCAN with spin–orbit coupling": {"equal_mean_free_paths": {"field along a": 12.4, "field along b": 12.1, "field along c": 10.6, "mean": 11.7}, "equal_relaxation_times": {"field along a": 9.04, "field along b": 7.68, "field along c": -0.167, "mean": 5.52}}}, "its_mean_for_equal_paths": {"sign": "All 5 methods with a value have it positive, though they share that assumption.", "range_across_methods_1e-10_m3_C": 8.99, "as_percent_of_their_mean_size": 74.0}, "from_that_mean": {"r²SCAN": {"sign": "as of holes", "Hall_density_1e22_per_cm3": 0.642, "Hall_density_per_atom": 0.141}, "PBEsol": {"sign": "as of holes", "Hall_density_1e22_per_cm3": 0.734, "Hall_density_per_atom": 0.161}, "LAK": {"sign": "as of holes", "Hall_density_1e22_per_cm3": 0.485, "Hall_density_per_atom": 0.107}, "HSE06": {"sign": "as of holes", "Hall_density_1e22_per_cm3": 0.357, "Hall_density_per_atom": 0.0784}, "r²SCAN with spin–orbit coupling": {"sign": "as of holes", "Hall_density_1e22_per_cm3": 0.534, "Hall_density_per_atom": 0.117}}, "by_band_in_r²SCAN_for_equal_paths": {"about": "The bands near the Fermi level, upwards in energy, but for those with next to no part. Two that a screw axis sticks together on a face of the zone count as one.", "bands": [{"percent_of_the_conductivity": 59.4, "part_of_the_mean_Hall_coefficient_1e-10_m3_C": 12.1}, {"percent_of_the_conductivity": 40.6, "part_of_the_mean_Hall_coefficient_1e-10_m3_C": -2.34}]}, "magnetoresistance": {"about": "The rise of the resistivity in a field, in % and to no finer than 0.001, for equal paths. It depends only on the field times the path. A mean is over fields and currents along x, y and z. These values have no lab check.", "transverse_mean": {"r²SCAN": {"100 T nm": 1.6, "1000 T nm": 63.0}, "PBEsol": {"100 T nm": 1.7, "1000 T nm": 63.0}, "LAK": {"100 T nm": 1.7, "1000 T nm": 66.0}, "HSE06": {"100 T nm": 1.9, "1000 T nm": 65.0}, "r²SCAN with spin–orbit coupling": {"100 T nm": 1.6, "1000 T nm": 64.0}}, "longitudinal_mean": {"r²SCAN": {"100 T nm": 0.4, "1000 T nm": 14.0}, "PBEsol": {"100 T nm": 0.46, "1000 T nm": 14.0}, "LAK": {"100 T nm": 0.41, "1000 T nm": 13.0}, "HSE06": {"100 T nm": 0.54, "1000 T nm": 14.0}, "r²SCAN with spin–orbit coupling": {"100 T nm": 0.32, "1000 T nm": 13.0}}, "in_r²SCAN_at_100_T_nm": {"field along x": {"current along x": 0.024, "current along y": 0.44, "current along z": 0.031}, "field along y": {"current along x": 2.9, "current along y": 1.1, "current along z": 3.2}, "field along z": {"current along x": 0.24, "current along y": 2.7, "current along z": 0.085}}}, "Fermi_surface": {"r²SCAN": {"rho_lambda_1e-16_ohm_m2": {"along a": 17.0, "along b": 515.0, "along c": 33.1, "mean": 33.0}, "mean_speed_1e5_m_s": 5.33, "ballistic_conductance_1e15_S_m2": {"(001)": 0.208, "(100)": 0.337, "(010)": 0.0298, "(110)": 0.332, "(101)": 0.316, "(011)": 0.204, "(111)": 0.313}}, "PBEsol": {"rho_lambda_1e-16_ohm_m2": {"along a": 16.4, "along b": 437.0, "along c": 30.9, "mean": 31.3}, "mean_speed_1e5_m_s": 5.06, "ballistic_conductance_1e15_S_m2": {"(001)": 0.224, "(100)": 0.354, "(010)": 0.0339, "(110)": 0.349, "(101)": 0.33, "(011)": 0.22, "(111)": 0.327}}, "LAK": {"rho_lambda_1e-16_ohm_m2": {"along a": 18.3, "along b": 462.0, "along c": 35.9, "mean": 35.4}, "mean_speed_1e5_m_s": 5.28, "ballistic_conductance_1e15_S_m2": {"(001)": 0.19, "(100)": 0.312, "(010)": 0.03, "(110)": 0.308, "(101)": 0.294, "(011)": 0.187, "(111)": 0.291}}, "HSE06": {"rho_lambda_1e-16_ohm_m2": {"along a": 19.4, "along b": 619.0, "along c": 35.0, "mean": 36.7}, "mean_speed_1e5_m_s": 5.7, "ballistic_conductance_1e15_S_m2": {"(001)": 0.197, "(100)": 0.298, "(010)": 0.0244, "(110)": 0.294, "(101)": 0.282, "(011)": 0.192, "(111)": 0.279}}, "r²SCAN with spin–orbit coupling": {"rho_lambda_1e-16_ohm_m2": {"along a": 17.7, "along b": 519.0, "along c": 37.1, "mean": 35.2}, "mean_speed_1e5_m_s": 5.11, "ballistic_conductance_1e15_S_m2": {"(001)": 0.192, "(100)": 0.324, "(010)": 0.029, "(110)": 0.319, "(101)": 0.296, "(011)": 0.188, "(111)": 0.293}}}, "at_0_K": {"Hall_coefficient_1e-10_m3_C": {"r²SCAN": {"equal_mean_free_paths": {"field along a": 9.89, "field along b": 6.07, "field along c": -0.612, "mean": 5.12}, "equal_relaxation_times": {"field along a": 5.89, "field along b": 4.61, "field along c": -1.1, "mean": 3.13}}}, "largest_change_of_a_component_with_finer_meshes_and_sheets_in_r²SCAN": {"equal_mean_free_paths": {"1e-10_m3_C": 0.04, "percent_of_the_largest_component": 0.4}, "equal_relaxation_times": {"1e-10_m3_C": 0.027, "percent_of_the_largest_component": 0.5}}}, "copper_calculated_likewise": {"Hall_coefficient_at_295_K_1e-10_m3_C": {"with_the_phonons'_scattering": {"r²SCAN": -0.399, "PBEsol": -0.389, "RPBE": -0.477}, "equal_mean_free_paths": {"r²SCAN": -0.357, "PBEsol": -0.358, "LAK": -0.35, "HSE06": -0.375}, "equal_relaxation_times": {"r²SCAN": -0.452, "PBEsol": -0.453, "LAK": -0.444, "HSE06": -0.472}}, "transverse_magnetoresistance_at_100_T_nm_percent": {"r²SCAN": 0.027, "PBEsol": 0.027, "LAK": 0.027, "HSE06": 0.028}}, "structure_in_r²SCAN": {"conventional_cell": {"lengths_A": [3.4872, 20.3122, 4.9648], "angles_deg": [90.0, 90.0, 90.0]}, "primitive_vectors_A": [[1.7436, -10.1561, 0.0], [1.7436, 10.1561, 0.0], [0.0, 0.0, 4.9648]], "fractional_sites": [["Ca", 0.8782, 0.1218, 0.25], ["Ca", 0.1218, 0.8782, 0.75], ["Ca", 0.719, 0.281, 0.25], ["Ca", 0.281, 0.719, 0.75], ["In", 0.5387, 0.4613, 0.25], ["In", 0.4613, 0.5387, 0.75], ["N", 0.3005, 0.6995, 0.25], ["N", 0.6995, 0.3005, 0.75]]}, "notes_on_the_results": {"doubts": ["In r²SCAN its ρλ differs 30-fold between directions, so a polycrystal's Hall coefficient can lie far from this mean.", "In r²SCAN, PBEsol, LAK, HSE06 and r²SCAN with spin–orbit coupling it conducts so poorly in some direction that the Hall components with the current or the Hall voltage along it, and so their mean, may be numerically unsure."]}, "run_times": ["r²SCAN relaxation of the crystal, with a search for lower electronic states, in our DFT code (8 atoms): 1,067 s on 32 vCPUs (AMD EPYC).", "r²SCAN Fermi sheets at 295 K, with their orbits in a magnetic field, in our DFT code (8 atoms): 64 s on 16 vCPUs (AMD EPYC).", "r²SCAN Fermi sheets at 0 K, with their orbits in a magnetic field, in our DFT code, 2 runs (8 atoms): 28 to 83 s each on 16 vCPUs (AMD EPYC).", "PBEsol Fermi sheets at 295 K, with their orbits in a magnetic field, in our DFT code (8 atoms): 53 s on 16 vCPUs (AMD EPYC).", "LAK Fermi sheets at 295 K, with their orbits in a magnetic field, in our DFT code (8 atoms): 43 s on 16 vCPUs (AMD EPYC).", "HSE06 Fermi sheets at 295 K, with their orbits in a magnetic field, in our DFT code (8 atoms): 218 s on 16 vCPUs (AMD EPYC).", "r²SCAN with spin–orbit coupling Fermi sheets at 295 K, with their orbits in a magnetic field, in our DFT code (8 atoms): 325 s on 16 vCPUs (Intel Xeon).", "r²SCAN Fermi sheets at 295 K, for the sum over their triangles, in our DFT code (8 atoms): 120 s on 16 vCPUs (Intel Xeon).", "PBEsol Fermi sheets at 295 K, for the sum over their triangles, in our DFT code (8 atoms): 106 s on 16 vCPUs (Intel Xeon).", "LAK Fermi sheets at 295 K, for the sum over their triangles, in our DFT code (8 atoms): 98 s on 16 vCPUs (AMD EPYC).", "HSE06 Fermi sheets at 295 K, for the sum over their triangles, in our DFT code (8 atoms): 1,506 s on 16 vCPUs (Intel Xeon).", "r²SCAN with spin–orbit coupling Fermi sheets at 295 K, for the sum over their triangles, in our DFT code (8 atoms): 1,085 s on 16 vCPUs (Intel Xeon).", "r²SCAN Fermi sheets at 0 K, for the sum over their triangles, in our DFT code (8 atoms): 126 s on 16 vCPUs (AMD EPYC)."]}